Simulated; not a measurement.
{"formula": "AgAu14Ge", "space_group": "Amm2", "property": "plasma frequency and Fermi velocity", "method": {"name": "r²SCAN", "program": "The DFT code and BoltzTraP2 26.3.1", "known_error": "In our tests on 28 metals, its plasma frequencies missed the measured ones by 13% in the median and were mostly too high, most of all in the magnets Fe and FeSn, at 1.7 and 2.6 times the measured."}, "notes": ["BoltzTraP2 interpolated the bands from 6118 irreducible k-points. The sums over the Fermi surface are at 300 K, without spin–orbit coupling. The plasma frequency is Drude's, unscreened. All electrons are taken to have one mean free path λ, which isn't calculated. Correlations that make electrons heavier are left out."], "values": {"plasma_frequency_eV": 5.67, "rms_fermi_velocity_1e5_m_per_s": 8.29, "resistivity_times_mean_free_path_1e-16_ohm_m2": 13.6, "lowest_plasma_frequency_eV": 5.4, "highest_plasma_frequency_eV": 5.9, "resistivity_times_mean_free_path_along_best_axis_1e-16_ohm_m2": 13.0, "resistivity_times_mean_free_path_along_worst_axis_1e-16_ohm_m2": 14.2}, "structure": {"cell": {"a": 9.561, "b": 5.845, "c": 10.051}, "sites": [["Ag", "2a", 0, 0, 0], ["Au", "2b", 0.5, 0, 0.1595], ["Au", "2b", 0.5, 0, 0.6606], ["Au", "4c", 0.2483, 0, 0.8298], ["Au", "4c", 0.2499, 0, 0.3288], ["Au", "4d", 0, 0.2486, 0.251], ["Au", "4e", 0.5, 0.2499, 0.9106], ["Au", "8f", 0.2476, 0.2492, 0.5785], ["Ge", "2a", 0, 0, 0.5061]], "relaxed_in": "r²SCAN", "starting_structure": "a calculated one from the Alexandria database"}, "ground_state": {"method": "r²SCAN", "program": "dft", "energy_above_hull_meV_per_atom": 46, "magnetic_order": "none"}, "notes_on_the_results": {"notes": ["The plasma frequency is 5.90 eV along b, 5.70 along c and 5.40 along a, with a root mean square of 5.67. On their own k-mesh, these sums have 0.31 states per eV and atom at the Fermi level.", "The resistivity times λ is 13.0 × 10⁻¹⁶ Ω m² along b, 13.6 along c and 14.2 along a, with a harmonic mean of 13.6."]}, "run_times": {"this_property": ["r²SCAN single point with band energies, 24 runs (16 atoms, 180 k-points): from 26 s (bands at 60 k-points) to 4.6 min (bands at 572 k-points) on 16 vCPUs, summing to 56 min.", "BoltzTraP2, band interpolation and Boltzmann transport, 5 runs (16 atoms, 6 bands): from 4 s (60 irreducible k-points) to 41 s (2,288 irreducible k-points) on 4 vCPUs (AMD EPYC), summing to 70 s.", "BoltzTraP2, band interpolation and Boltzmann transport (16 atoms, 6 bands, 6,118 irreducible k-points): 2.0 min on 32 vCPUs (AMD EPYC).", "Together these used 16 vCPU-hours."]}}